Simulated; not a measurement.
{"formula": "ZrGe2", "space_group": "Cmcm", "property": "phonon-limited electrical resistivity", "method": {"name": "Harmonic phonons and their coupling to the electrons by linear response in r²SCAN, without spin–orbit coupling, and then the Boltzmann equation, whose result our own script scales to the converged plasma energy", "program": "dft", "known_error": "In our tests it gave 0.35 to 1.6 times the measured resistivities of 37 compounds, and typically 0.85 times."}, "notes": ["The mesh of phonons stands for a supercell 11 Å wide. The electrons' smearing of 0.4 eV, with which the phonons were calculated, can hide a weak charge-density wave. For the sums over the Fermi surface, the phonons and their coupling were interpolated onto a much denser mesh.", "The resistivity that is given without an axis is the inverse of the conductivity's mean over directions, the mean free path is a mean too, and the plasma energy a root mean square.", "In our tests on 20 superconductors, λ in r²SCAN was typically 1.5 times the value inferred from experiment."], "values": {"resistivity_300K_microohm_cm": 27, "resistivity_by_axis_300K_microohm_cm": {"a": 20, "b": 76, "c": 20}, "resistivity_rise_300K_percent_per_K": 0.37, "resistivity_77K_microohm_cm": 3.5, "resistivity_of_8nm_wire_along_best_of_three_axes_300K_microohm_cm": 41, "current_weighted_mean_free_path_300K_nm": 10, "drude_lifetime_300K_fs": 14, "electronic_thermal_conductivity_by_wiedemann_franz_300K_W_per_m_K": 27, "plasma_energy_eV": 3.6, "plasma_energy_by_axis_eV": {"a": 4.0, "b": 2.1, "c": 4.2}, "root_mean_square_fermi_speed_1e6_m_per_s": 0.59, "states_of_both_spins_at_fermi_level_per_eV_per_atom": 0.25, "electron_phonon_coupling_lambda": 0.3, "transport_electron_phonon_coupling": 0.31, "phonon_energy_below_which_half_of_the_transport_coupling_lies_meV": 21, "phonon_energy_below_which_half_of_the_resistivity_at_77K_lies_meV": 18}, "measured": ["Measured: resistivity 126 μΩ cm (298 K).", "Measured: resistivity 126 μΩ cm (polycrystal, hot-pressed).", "Measured: resistivity 410 μΩ cm (298 K).", "Measured: resistivity 126 μΩ cm (orthorhombic)."], "structure": {"cell": {"a": 3.815, "b": 15.235, "c": 3.77}, "sites": [["Zr", "4c", 0, 0.1062, 0.25], ["Ge", "4c", 0, 0.4425, 0.25], ["Ge", "4c", 0, 0.7496, 0.25]], "relaxed_in": "r²SCAN", "starting_structure": "a measured one from the Crystallography Open Database"}, "ground_state": {"method": "r²SCAN", "program": "dft", "energy_above_hull_meV_per_atom": 0, "magnetic_order": "none"}, "notes_on_the_results": {"notes": ["In μΩ cm, the resistivity is 1207 times the transport coupling, λ_tr, over the square of the plasma energy in eV, times 0.94 for how fully 300 K excites the phonons, and times 0.98 for the rest: the current favours the states that scatter least, and the bands change within kT of the Fermi level. The rise with temperature and the value at 77 K are by Ziman's formula, which at 77 K lay 10 to 80% above the full Boltzmann equation in our tests.", "The wire is a square one along c, the best of three directions at right angles, whose walls scatter every electron diffusely. Wires in other directions may differ: in our two tests on cubic metals, they gave up to 7% more in NiAl, and about twice as much in ReO₃.", "The mean free path isn't scaled to the converged plasma energy, and its convergence with the mesh for the Fermi surface wasn't checked. With an eighth of the points on the mesh for the Fermi surface, the resistivity comes out 8% lower, and changes by up to 9% along single directions, and the wire's differs by 4%. The density of states on the mesh for the Fermi surface is 3% above the converged one, so λ is probably about as much too high. The figure that is given for the states at the Fermi level is the converged one, and not the mesh's. The phonons' own mesh wasn't refined. The phonons were calculated directly at none of the wavevectors that would double the primitive cell, so an instability there could be missed."]}, "run_times": {"this_property": ["r²SCAN single point, 2 runs (6 atoms): 5 s (72 k-points) and 13 s (800 k-points) on 4 vCPUs (AMD EPYC).", "r²SCAN relaxation (6 atoms, 384 k-points, 5 steps): 17 s on 4 vCPUs (AMD EPYC).", "r²SCAN DFPT electron–phonon coupling with its ground state, Boltzmann resistivity and Eliashberg equations (6 atoms, 405 k-points, 15-point q-mesh, 7,680-point fine k- and q-mesh): 60 min on 60 vCPUs (Intel Xeon).", "Together these used 60 vCPU-hours."]}}